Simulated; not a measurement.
{"property": "binding of a point defect to a dislocation", "host": "SiC", "host_structure": "4H", "dislocation": "basal 30° Shockley partial", "burgers_vector": "1/3⟨1-100⟩, 1.78 Å long", "line": "⟨11-20⟩", "glide_plane": "(0001)", "core": "C core", "form": "glide set, with its core atoms paired along the line", "defect": "N in place of Si", "series": ["Substitutes for Si, and its vacancy, at the basal 30° Shockley partial (C core) in 4H-SiC, by defect", "N in place of Si at the dislocations of 4H-SiC, by dislocation"], "definition": "The defect's energy in the perfect crystal less that at its best place found at the core, each over the same cell without it, so that a positive value means attraction. The defect is defined by the atoms added and removed, and may take any shape. The main value has the Fermi level at the middle of each method's own gap, and on each side the charge that HSE06 makes stable there, among those found. The cores' own bands keep their filling. The guest has left its site and is bonded to Si, as when it changes places with a neighbour, both at the core and in the perfect crystal. No start had the guest and that neighbour far apart, which may be lower still.", "cell": "A periodic cell of 896 atoms, 12.3 Å long along the line, has two straight dislocations of opposite sign, joined by a ribbon of single Shockley stacking fault. Each lies 17 Å from the nearest other, and the cell was strained to cancel its mean stress, except along the line. The two cores are chemically unlike. One dislocation takes the defect.", "method": "Plane-wave PAW DFT in our DFT code, at 0 K, with no vibrations or spin–orbit coupling. Every run has a cutoff of 330 eV (the middle of its fade, and below the program's default for many elements) and Gaussian smearing of 0.01 eV. r²SCAN relaxed the structures, at its own lattice. The values in HSE06 and a dielectric-dependent r²SCAN hybrid (15.1% exact exchange, which is 1/ε∞ in r²SCAN) are single points on those. Each supercell's energy follows our DFT code's search for lower electronic states, magnetic ones included. The reference is a perfect supercell of 896 atoms with the same length along the line. Forces are under 0.02 eV/Å, at the k-point (¼, ¼, ¼). Charged cells have Kumagai and Oba's correction, with r²SCAN's static permittivity (a mean of 10.0), and the two cells are aligned by the potential at the atoms farthest from the cores. A charge counts only where our own test finds its carriers bound to the defect, and not spread through the cell or along a core. A carrier that only a hybrid's own relaxation would trap is missed.", "search": "At the core the learned potential PET-MAD made 68 relaxations, from unlike sites and from random leaps. At each charge of the main search another learned potential relaxed 48 starts. DFT relaxed 42 structures: the lowest of those and some sites picked for their strain or bonding, and at other charges its own lowest and some with a bond opened, and some in which the guest had changed places with a neighbour, on selected bonds only. The perfect crystal was searched likewise, with 15 in DFT, some from such a change of places.", "known_errors": "This kind of calculation missed its small check against measurements. In Si, r²SCAN binds neutral O 44% and neutral B 90% more strongly than measured, and neutral Au 53% more weakly, though measurements average over sites. A weaker check of sites, mostly against images of nitride alloys, passed with 9 of 10: in eight cases in GaN, AlN and diamond (four from one experiment) r²SCAN puts the solute on the observed side of the core, as its size alone would, and in GaN it picks the dislocation that gathers more Al, but not the one that gathers more Mg. Binding energies in other hosts, and the charge levels, are unchecked. In 15 repeats, a cell with 1.8 times the atoms changed r²SCAN's binding by 0.025 eV (3%) on average, and by up to 0.08 eV (20%) for a charged dopant in GaAs. In 5, a longer line changed it by 0.016 eV (1%) on average. In 29 random cases, two searches from different seeds, one twice as wide and neither with exchanges of atoms, gave main values within 0.05 eV in 25. For a vacancy and an interstitial in SiC they differed by 0.6 and 0.7 eV (19 and 66%). In 6 cases the energy at some charge differed by over 0.1 eV, so the other charges and the levels are less sure. On 67 bindings in 14 semiconductors, r²SCAN in VASP differed by 0.024 eV (2%) on average, and at most by 0.18 eV (43%), for Cu in InP. That leaves out five in which VASP ended in another spin state, and those in which it gave no value. In 58 tests of r²SCAN, PBEsol and RPBE on small cells, these settings gave forces within 0.5% of those at 600 eV with the default cores.", "doubts": ["Some of these results are doubtful; see the notes after them."], "charge": {"at_the_core": 0, "in_the_perfect_crystal": 1}, "binding_energy_eV": {"r²SCAN": 1.93, "HSE06": 1.59, "dielectric-dependent r²SCAN hybrid": 1.95}, "agreement": "All find attraction. They span 0.36 eV, or 20% of their mean size.", "by_charge": {"+1": {"r²SCAN at the core": "3 Si at 1.75–1.79 Å, 0.0 μB", "r²SCAN in the perfect crystal": "3 Si at 1.78 Å, 0.0 μB", "binding_eV": {"r²SCAN": 1.5, "HSE06": 1.54}}, "0": {"r²SCAN at the core": "3 Si at 1.74–1.77 Å, 1.0 μB", "r²SCAN in the perfect crystal": "3 Si at 1.77 Å, 1.0 μB", "binding_eV": {"r²SCAN": 1.99, "HSE06": 1.78}}, "−1": {"r²SCAN at the core": "3 Si at 1.74–1.76 Å, 0.0 μB", "r²SCAN in the perfect crystal": "3 Si at 1.76–1.77 Å, 0.0 μB", "binding_eV": {"r²SCAN": 3.05, "HSE06": 2.84}}, "−2": {"r²SCAN at the core": "3 C at 1.41–1.52 Å, 1.0 μB, but not stable while the clean core is neutral, so the core itself may hold these carriers", "r²SCAN in the perfect crystal": "not calculated"}, "−3": {"r²SCAN at the core": "2 C at 1.29–1.45 Å, 0.0 μB, but not stable while the clean core is neutral, so the core itself may hold these carriers", "r²SCAN in the perfect crystal": "not calculated"}}, "charge_levels": {"about": "Transitions between the charges that count, in eV above the perfect crystal's valence edge, so with no shallow, hydrogen-like ones. HSE06 has only the charges that r²SCAN makes stable, or nearly so, in or near its gap, at the core or in the crystal. The core's are given only within the window in which the clean core stays neutral, as judged by the clean array's bands and by opening a bond to trap two carriers. Here it's narrowed by a deeper trap, which separate runs found by relaxing a guest's charged form without the guest.", "r²SCAN": {"crystal's_gap": 2.61, "in_the_perfect_crystal": {"+1/0": 1.36, "0/−1": 2.48}, "window": [0.44, 1.7], "at_the_core": {"+1/0": 0.87, "0/−1": 1.42}, "binding_eV_with_the_Fermi_level_at_the_window's_ends": [1.5, 2.27]}, "HSE06": {"crystal's_gap": 3.14, "in_the_perfect_crystal": {"+1/0": 1.76, "0/−1": 2.84}, "window": [0.46, 2.39], "at_the_core": {"+1/0": 1.52, "0/−1": 1.78}, "binding_eV_with_the_Fermi_level_at_the_window's_ends": [1.54, 2.39]}}, "by_place": {"about": "r²SCAN's binding at each unlike place that it relaxed, with the charge +1 there and in the perfect crystal. In the crystal the guest has changed places with a neighbour, so a place where it has kept its site is omitted, unless that is the best. Where the guest has left its site, x and y are its own, and the volume is that site's. The crystal has hexagonal and cubic sites, and the reference is the lower, so a place of the other sort includes their difference.", "columns": ["x from the core's middle (Å)", "y", "the clean site's volume (% over the crystal's)", "nearest atoms", "binding (eV)"], "rows": [[1.0, -3.0, -1.3, "3 Si at 1.75–1.79 Å", 1.5], [1.0, -3.0, -0.5, "3 Si at 1.74–1.75 Å", 1.33], [-2.6, -0.5, -1.4, "3 Si at 1.77–1.81 Å", 0.97], [2.5, -0.4, 1.2, "3 Si at 1.77–1.81 Å", 0.86], [-0.2, -0.6, 11.6, "1 C + 2 Si at 1.56–1.78 Å", -0.26], [-0.2, -0.4, -1.4, "2 C + 1 Si at 1.60–1.94 Å", -0.76]]}, "structures_in_r²SCAN": {"about": "Of the main states. Atoms are given in Å from the guest, with z along the line, and at the core y normal to (0001). The crystal's nearest neighbours are 1.89 Å apart. A Löwdin charge depends on its basis, and suits only a comparison of the two places.", "clean_core": {"period_ang": 6.16, "in_6.16_ang_of_line": {"rings_of_3_4_5_or_7_atoms": {"5": 3}, "atoms_without_their_four_usual_neighbours": {"C bonded to 1 C and 3 Si": 2}}, "shortest_and_longest_bonds_ang": {"Si–C": [1.81, 1.98], "C–C": [1.74, 1.74]}, "least_and_greatest_bond_angle_deg": [89, 128]}, "at_the_core": {"ang_from_the_core's_middle": 3.2, "side": "the extra half-plane's (compressed)", "clean_site's_Voronoi_volume_percent_over_the_crystal's": -1.3, "clean_site's_neighbours": {"C": 4}, "electron's_potential_energy_at_the_clean_site_over_the_far_atoms'_eV": 0.16, "nearest_atoms": "3 Si at 1.74–1.77 Å", "ang_off_its_site": 2.31, "host_atoms_that_moved_over_0.3_bonds": 3, "Lowdin_charge_e": -0.97, "moment_added_to_the_cell_muB": 1.0, "guest's_Hirshfeld_moment_muB": 0.01, "shape": "The guest has left its site and is bonded to Si, as when it changes places with a neighbour. The clean site is the one that it has left.", "atoms": ["N 0.00 0.00 0.00", "Si 1.59 0.71 0.08", "Si -0.94 0.63 -1.34", "Si -0.10 -1.75 0.23", "C -1.24 0.87 2.35", "C -0.07 -0.03 -2.84", "C -0.99 -2.43 -1.24", "C -2.71 0.09 -1.06", "C 2.53 0.12 -1.42", "C 1.66 -2.39 0.20", "C 2.44 0.13 1.65", "C 1.43 2.59 0.00", "C -0.98 -2.37 1.80", "C -1.07 2.23 2.00", "C -1.00 2.45 -1.88", "C -0.26 0.14 3.26", "Si -0.09 -1.85 -2.81", "C -2.61 0.20 2.11", "Si 2.55 -1.77 -1.36"]}, "in_the_perfect_crystal": {"nearest_atoms": "3 Si at 1.78 Å", "ang_off_its_site": 2.16, "host_atoms_that_moved_over_0.3_bonds": 1, "Lowdin_charge_e": -0.95, "moment_added_to_the_cell_muB": 0.0, "charge_correction_eV": 0.07, "shape": "The guest has left its site and is bonded to Si, as when it changes places with a neighbour.", "atoms": ["N 0.00 0.00 0.00", "Si 0.20 -1.77 0.00", "Si -0.67 0.68 1.50", "Si -0.67 0.68 -1.50", "C 2.48 0.89 0.00", "C -2.44 0.09 1.55", "C -2.44 0.09 -1.55", "C -0.65 -2.42 1.54", "C -0.65 -2.42 -1.54", "C -0.62 2.57 1.51", "C -0.62 2.57 -1.51", "C 0.26 0.10 3.03", "C 0.26 0.10 -3.03", "C 1.98 -2.39 0.00", "C 2.87 0.22 1.32", "C 2.87 0.22 -1.32", "C 2.11 2.37 0.00"]}}, "notes_on_the_results": {"doubts": ["Atoms over two bonds from the defect moved by up to 0.7 Å, so the core has shifted or been rebuilt, and the value holds for one defect in each 12 Å of line."]}, "run_times": ["r²SCAN relaxation of the host alone in the dipole's cell, with a search for lower electronic states, in our DFT code (896 atoms): 552 s on 32 vCPUs (AMD EPYC).", "a search of a defect's sites and shapes, with the learned potential PET-MAD, 2 runs (896 atoms): 293 to 430 s each on 16 vCPUs (AMD EPYC, Intel Xeon).", "r²SCAN relaxation of the defect in the dipole's cell, with a search for lower electronic states, in our DFT code, 42 runs (896 atoms): 32 to 164 s each on one H100.", "relaxations with a learned potential, and not DFT, 9 runs (896 atoms): 9 to 22 s each on one shared H100.", "r²SCAN relaxation of the host after the guest has left, in the dipole's cell, with a search for lower electronic states, in our DFT code, 6 runs (896 atoms): 35 to 44 s each on one H100.", "HSE06 single point of the defect in the dipole's cell, with a search for lower electronic states, in our DFT code, 3 runs (896 atoms): 61 to 68 s each on one H100.", "HSE06 single point of the host alone in the dipole's cell, with a search for lower electronic states, in our DFT code (896 atoms): 57 s on one H200.", "r²SCAN relaxation of carriers that the clean core traps, in the dipole's cell, with a search for lower electronic states, in our DFT code, 2 runs (896 atoms): 652 to 792 s each on 32 vCPUs (AMD EPYC).", "HSE06 single point of carriers that the clean core traps, in the dipole's cell, with a search for lower electronic states, in our DFT code (896 atoms): 57 s on one H200.", "dielectric-dependent r²SCAN hybrid single point of the defect in the dipole's cell, with a search for lower electronic states, in our DFT code (896 atoms): 108 s on one H100.", "dielectric-dependent r²SCAN hybrid single point of the host alone in the dipole's cell, with a search for lower electronic states, in our DFT code (896 atoms): 78 s on one H200.", "r²SCAN relaxation of the host alone in the perfect supercell, with a search for lower electronic states, in our DFT code (896 atoms): 455 s on 32 vCPUs (AMD EPYC).", "r²SCAN relaxation of the defect in the perfect supercell, with a search for lower electronic states, in our DFT code, 15 runs (896 atoms): 33 to 74 s each on one H100.", "HSE06 single point of the defect in the perfect supercell, with a search for lower electronic states, in our DFT code, 3 runs (896 atoms): 64 to 81 s each on one H100.", "HSE06 single point of the host alone in the perfect supercell, with a search for lower electronic states, in our DFT code (896 atoms): 61 s on one H200.", "dielectric-dependent r²SCAN hybrid single point of the defect in the perfect supercell, with a search for lower electronic states, in our DFT code (896 atoms): 87 s on one H100.", "dielectric-dependent r²SCAN hybrid single point of the host alone in the perfect supercell, with a search for lower electronic states, in our DFT code (896 atoms): 88 s on one H100."]}